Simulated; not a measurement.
{"formula": "Y5Al2Bi2", "space_group": "Cmce", "property": "relaxed structure and formation energy", "method": {"name": "r²SCAN+rVV10", "program": "our DFT code", "known_error": "On compounds with a large volume per atom in our tests, it missed measured formation enthalpies by 0.06 eV per atom and volumes by 1.7% on average. Its competing phases and elements may have used any of our builds. Put on one zero, their energies agreed within 0.13 meV per atom in nine of ten, but about one magnetic run in fifty ended in another state."}, "notes": ["A learned potential took the relaxation's first steps, and DFT finished it. No distortion of lower symmetry was looked for, except any that an order of spins or orbitals brings, so the crystal may be unstable against one.", "The hull is built from a list of measured and predicted phases of these elements, in the same method. Most of those were relaxed by a learned potential and then loosely by DFT, which in a few left the potential's cell as it was.", "In our tests the cohesive energies of 22 transition metals missed by 0.4 eV per atom on average, and a compound carries its elements' errors in proportion.", "Without spin–orbit coupling, which lowers free atoms of Tl, Pb, Bi and Po, the cohesive energy is too high.", "The states at the Fermi level are averaged over about 0.1 eV.", "A label such as Y1 counts that element's sites, in the structure's order.", "The formation energy is relative to hcp Y (ferromagnetic in r²SCAN+rVV10, unlike the real metal; the moments lower that metal by about 40 meV per Y atom), fcc Al and rhombohedral Bi.", "Our list of phases has no other structure of this formula, so none was compared."], "caution": "Some of these results are doubtful; see the notes after them.", "values": {"formation_energy_eV_per_atom": -0.767, "energy_above_hull_meV_per_atom": 0, "cohesive_energy_eV_per_atom": 4.58, "band_gap_eV": 0.0, "states_at_fermi_level_per_eV_per_atom": 0.33, "unenhanced_sommerfeld_coefficient_mJ_per_K2_per_mol_of_atoms": 0.78, "density_g_per_cm3": 6.03, "volume_Å3_per_atom": 28.06, "magnetic_order": "ferromagnetic", "kind_of_order_is_decided_in_this_method": true, "net_moment_μB_per_formula_unit": 0.91, "formation_energy_with_spin_orbit_eV_per_atom": -0.755, "band_gap_with_spin_orbit_eV": 0.0, "states_at_fermi_level_with_spin_orbit_per_eV_per_atom": 0.34, "dimensions_of_bonding": 3, "is_polar": false, "nearest_neighbours_Å": {"Al–Al": 2.75, "Y–Al": 3.11, "Y–Bi": 3.21}, "neighbours": {"Y1": "4 Al at 3.20 Å, 2 Bi at 3.22 Å and 8 Y at 3.61 Å", "Y2": "3 Al (1 at 3.11 and 2 at 3.13 Å), 3 Bi (2 at 3.21 and 1 at 3.22 Å) and 5 Y at 3.61 to 4.06 Å", "Al": "1 Al at 2.75 Å and 8 Y (2 at 3.11, 4 at 3.13 and 2 at 3.20 Å)", "Bi": "7 Y (4 at 3.21 and 3 at 3.22 Å)"}, "lowest_mixture_of_other_formulas": [{"formula": "Y10Al3Bi3", "space_group": "P-62m", "share_of_atoms": 0.444, "formation_energy_eV_per_atom": -0.65, "structure_is_by_analogy": true}, {"formula": "YAl", "space_group": "Pbcm", "share_of_atoms": 0.278, "formation_energy_eV_per_atom": -0.484, "structure_is_by_analogy": true}, {"formula": "YBi", "space_group": "Fm-3m", "share_of_atoms": 0.278, "formation_energy_eV_per_atom": -1.141, "structure_is_from": "the Materials Project"}], "energy_above_that_mixture_meV_per_atom": -27}, "structure": {"cell": {"a": 15.613, "b": 8.044, "c": 8.043}, "sites": [["Y", "4a", 0, 0, 0], ["Y", "16g", 0.1299, 0.1703, 0.3308], ["Al", "8f", 0, 0.1214, 0.6207], ["Bi", "8d", 0.2062, 0, 0]], "relaxed_in": "r²SCAN+rVV10", "before_relaxation": {"source": "a calculated one from the Alexandria database", "space_group": "Cmce", "cell": {"a": 15.729, "b": 8.075, "c": 8.071}, "sites": [["Y", "4a", 0, 0, 0], ["Y", "16g", 0.1294, 0.1711, 0.3298], ["Al", "8f", 0, 0.1219, 0.6213], ["Bi", "8d", 0.2073, 0, 0]]}}, "notes_on_the_results": {"notes": ["The values with spin–orbit coupling rest on a further run, with no atom moved and the spins started along c. All the others leave it out. In our tests on six compounds, our DFT code and VASP differed by 0.01 eV per atom on average in the coupling's effect on the formation energy. The coupling's change in the states at the Fermi level is only rough, above all near a band's edge, since its tetrahedra aren't corrected for the bands' curvature. The states vary steeply with energy near the Fermi level, so their average can be far from the density at that level itself.", "The relaxed crystal is itself among the listed phases, one from Alexandria.", "DFT often gives a metal weak moments that the real one lacks, so this one's may not be real."]}, "run_times": {"relaxation_and_ground_state": ["The learned potential PET-MAD, first guess at the structure, which DFT may not use (18 atoms): 10 s on 4 vCPUs (Intel Xeon).", "Our DFT code, r²SCAN+rVV10 single point (18 atoms, 16 k-points, spin-polarised): 31 s on 4 vCPUs (AMD EPYC).", "Our DFT code, r²SCAN+rVV10 single point, 12 runs (18 atoms): from 8 s (72 k-points, light settings) to 47 s (200 k-points, spin-polarised) on 16 vCPUs (AMD EPYC), summing to 4.2 min.", "Our DFT code, r²SCAN+rVV10 relaxation, 2 runs (18 atoms, 90 k-points, 5 steps): 25 s and 41 s (spin-polarised) on 16 vCPUs (AMD EPYC).", "Our DFT code, r²SCAN+rVV10 single point with band energies, 4 runs (18 atoms, 200 k-points, spin-polarised): from 47 s (bands at 17 k-points) to 64 s (bands at 100 k-points) on 16 vCPUs (AMD EPYC), summing to 3.6 min.", "Our DFT code, r²SCAN+rVV10 single point with density of states (18 atoms, 36 k-points, 288-point k-mesh for the density of states, spin-polarised): 30 s on 16 vCPUs (AMD EPYC).", "Our DFT code, r²SCAN+rVV10+SOC single point with density of states (18 atoms, 36 k-points, 288-point k-mesh for the density of states): 76 s on 16 vCPUs (AMD EPYC).", "Together these used 2.9 vCPU-hours."]}}